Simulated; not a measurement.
{"formula": "CdBeTe2", "space_group": "Pmc2_1", "property": "surface energy and band edges", "of": {"face": "(0 1 0)", "termination": "Cd, with Te at 0.13 Å beneath it as cut"}, "method": {"name": "r²SCAN+rVV10 on a slab, with HSE06 for the band edges that are marked so", "program": "dft", "known_error": "In our tests on ten faces, ionisation energies were on average 0.4 eV off in HSE06 and 0.8 in r²SCAN, and up to 1.1 and 1.7 too low (MgO), and seven faces' affinities 0.3 and 0.4 eV off on average, and up to 0.9 and 1.2; the surface energy is untested."}, "notes": ["The cut breaks 6.7 Cd–Te (2.81 Å) bonds per nm², for the two new faces together.", "The slab is bare and stoichiometric. A learned potential (PET-OMat) chose its cut and starting positions, from which r²SCAN+rVV10 relaxed it, with its middle held. A reconstruction may have been missed.", "The remaining notes are on the crystal's structure and ground state.", "The gap in r²SCAN+rVV10 is typically 20 to 30% too narrow, by our tests.", "With spin–orbit coupling a gap in r²SCAN+rVV10 is usually too narrow, so it needn't be nearer the real one than the gap without."], "structure": {"cell": {"a": 4.213, "b": 7.512, "c": 7.067}, "sites": [["Cd", "2a", 0, 0.1721, 0], ["Be", "2b", 0.5, 0.343, 0.4931], ["Te", "2a", 0, 0.1895, 0.3964], ["Te", "2b", 0.5, 0.3661, 0.8405]], "relaxed_in": "r²SCAN+rVV10", "starting_structure": "a calculated one from the Alexandria database", "slab": {"atoms": 24, "thickness_A": 22.5, "surface_cell": {"a": 4.21, "b": 7.07, "gamma": 90.0}}}, "values": {"surface_energy_J_per_m2": 0.45, "ionisation_energy_eV": 5.12, "electron_affinity_eV": 3.24, "ionisation_energy_hse06_eV": 5.31, "electron_affinity_hse06_eV": 3.0, "gap_at_face_eV": 1.89, "tensile_surface_stress_averaged_over_directions_N_per_m": 0.1, "outer_atoms_move_out_from_slab_middle_A": {"Cd": -0.6}}, "ground_state": {"method": "r²SCAN+rVV10", "program": "dft", "energy_above_hull_meV_per_atom": 40, "magnetic_order": "none"}, "notes_on_the_results": {"notes": ["The values leave out spin–orbit coupling, which takes the crystal's gap from 1.89 to 1.70 eV, and can move both band edges.", "Another cut of this face gives 0.41 J/m².", "The remaining notes are on the crystal's structure and ground state.", "Another structure of this formula, one built by analogy in space group I-42d, lies 22 meV per atom below the crystal."]}, "run_times": {"this_property": ["The learned potential PET-OMat, first guess at the structure, which DFT may not use (8 atoms): 11 s on 4 vCPUs (AMD EPYC).", "The learned potential PET-OMat, screening and relaxations of candidate slabs, 3 runs (at most 128 atoms): from 28 s (1 face) to 3.3 min (13 faces) on 16 vCPUs (AMD EPYC), summing to 4.5 min.", "r²SCAN+rVV10 single point, 4 runs (9 k-points, cell with vacuum): from 18 s (24 atoms) to 26 s (40 atoms) on 16 vCPUs, summing to 90 s.", "r²SCAN+rVV10 single point, 12 runs: from 15 s (8 atoms, 54 k-points) to 63 s (24 atoms, 9 k-points, cell with vacuum) on 4 vCPUs (Intel Xeon), summing to 7.0 min.", "r²SCAN+rVV10 relaxation in a fixed cell, 8 runs (cell with vacuum): from 13 s (24 atoms, 12 k-points, 5 steps) to 59 s (40 atoms, 9 k-points, 4 steps) on 16 vCPUs, summing to 3.5 min.", "r²SCAN+rVV10 single point with band energies, 4 runs (cell with vacuum): from 22 s (24 atoms, 15 k-points, bands at 26 k-points) to 74 s (40 atoms, 9 k-points, bands at 16 k-points) on 16 vCPUs, summing to 2.6 min.", "r²SCAN+rVV10 single point with band energies, 2 runs (8 atoms, bands at 1 k-point): 13 s (45 k-points) and 16 s (54 k-points) on 4 vCPUs (Intel Xeon).", "HSE06 single point with band energies (8 atoms, 54 k-points, bands at 2 k-points): 14 s on 16 vCPUs (AMD EPYC).", "HSE06 single point, 4 runs (cell with vacuum): from 29 s (16 atoms, 6 k-points) to 32 s (24 atoms, 4 k-points) on 16 vCPUs, summing to 2.0 min.", "Together these used 4.3 vCPU-hours.", "These runs were for 4 cuts of its faces together."]}}